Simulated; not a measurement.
{"formula": "Sc2HfB6", "space_group": "P6/mmm", "property": "relaxed structure and formation energy", "method": {"name": "r²SCAN", "program": "dft", "known_error": "On alloys and other crystals with few anions or none in our tests, it missed measured formation enthalpies by 0.05 eV per atom and volumes by 1.5% on average. Its competing phases and elements may have used any of our builds. Put on one zero, their energies agreed within 0.13 meV per atom in nine of ten, but about one magnetic run in fifty ended in another state."}, "notes": ["A learned potential took the relaxation's first steps, and DFT finished it. No distortion of lower symmetry was looked for, except any that an order of spins or orbitals brings, so the crystal may be unstable against one.", "The values with spin–orbit coupling rest on a further run, with no atom moved. All the others leave it out.", "The hull is built from a list of measured and predicted phases of these elements, in the same method. Most of those were relaxed by a learned potential and then loosely by DFT, which in a few left the potential's cell as it was.", "In our tests the cohesive energies of 22 transition metals missed by 0.4 eV per atom on average, and a compound carries its elements' errors in proportion.", "The states at the Fermi level are averaged over about 0.1 eV.", "The formation energy is relative to hcp Sc (ferromagnetic in r²SCAN, unlike the real metal; the moments lower that metal by about 40 meV per Sc atom), hcp Hf and α-rhombohedral B.", "Our list of phases has no other structure of this formula, so none was compared."], "values": {"formation_energy_eV_per_atom": -0.969, "energy_above_hull_meV_per_atom": 0, "cohesive_energy_eV_per_atom": 6.7, "band_gap_eV": 0.0, "states_at_fermi_level_per_eV_per_atom": 0.24, "unenhanced_sommerfeld_coefficient_mJ_per_K2_per_mol_of_atoms": 0.56, "density_g_per_cm3": 6.17, "volume_Å3_per_atom": 9.97, "magnetic_order": "none", "formation_energy_with_spin_orbit_eV_per_atom": -0.969, "band_gap_with_spin_orbit_eV": 0.0, "states_at_fermi_level_with_spin_orbit_per_eV_per_atom": 0.24, "dimensions_of_bonding": 3, "is_polar": false, "nearest_neighbours_Å": {"B–B": 1.81, "Hf–B": 2.52, "Sc–B": 2.52}, "neighbours": {"Sc": "12 B at 2.52 Å, 5 Sc (3 at 3.14 and 2 at 3.50 Å) and 3 Hf at 3.14 Å", "Hf": "12 B at 2.52 Å, 6 Sc at 3.14 Å and 2 Hf at 3.50 Å", "B": "3 B (2 at 1.81 and 1 at 1.82 Å), 2 Hf at 2.52 Å and 4 Sc at 2.52 Å"}, "lowest_mixture_of_other_formulas": [{"formula": "ScHfB4", "space_group": "Immm", "share_of_atoms": 0.667, "formation_energy_eV_per_atom": -1.003, "structure_is_from": "OQMD"}, {"formula": "ScB2", "space_group": "P6/mmm", "share_of_atoms": 0.333, "formation_energy_eV_per_atom": -0.903, "structure_is_from": "the Materials Project"}], "energy_above_that_mixture_meV_per_atom": 0}, "structure": {"cell": {"a": 5.44, "c": 3.502}, "sites": [["Sc", "2c", "1/3", "2/3", 0], ["Hf", "1a", 0, 0, 0], ["B", "6k", 0.3326, 0, 0.5]], "relaxed_in": "r²SCAN", "before_relaxation": {"source": "a calculated one from the Alexandria database", "space_group": "P6/mmm", "cell": {"a": 5.447, "c": 3.507}, "sites": [["Sc", "2c", "1/3", "2/3", 0], ["Hf", "1a", 0, 0, 0], ["B", "6k", 0.3325, 0, 0.5]]}}, "notes_on_the_results": {"notes": ["The relaxed crystal is itself among the listed phases, one from Alexandria.", "No lower state came from starting with parallel spins.", "Its electrons could fill whole bands, but these overlap the next by at least 1.70 eV."]}, "run_times": {"relaxation_and_ground_state": ["The learned potential PET-MAD, first guess at the structure, which DFT may not use (9 atoms): 11 s on 4 vCPUs (AMD EPYC).", "r²SCAN single point, 5 runs (9 atoms): from 7 s (490 k-points, light settings) to 10 s (490 k-points, spin-polarised, light settings) on 4 vCPUs (AMD EPYC), summing to 44 s.", "r²SCAN relaxation (9 atoms, 539 k-points, 6 steps): 13 s on 4 vCPUs (AMD EPYC).", "r²SCAN relaxation (9 atoms, 1,134 k-points, 4 steps): 7 s on 16 vCPUs (AMD EPYC).", "r²SCAN single point with band energies (9 atoms, 539 k-points, bands at 204 k-points): 10 s on 4 vCPUs (AMD EPYC).", "r²SCAN single point with density of states (9 atoms, 216 k-points, 1,728-point k-mesh for the density of states): 7 s on 4 vCPUs (AMD EPYC).", "r²SCAN+SOC single point with density of states (9 atoms, 216 k-points, 1,728-point k-mesh for the density of states): 10 s on 16 vCPUs (AMD EPYC).", "Together these used 10 vCPU-minutes."]}}